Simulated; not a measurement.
{"guest": "B", "face": "TiN(100)", "about": "B on the face and between the atoms under it. That bears on whether it gathers at the face of a growing film of TiN, or is buried in it.", "coverage": "1 B atom in the cell, or 1.4 on each nm²", "method": "Plane-wave PAW DFT in VASP 6.6.1, with its usual datasets at 450 eV. rev-vdW-DF2 made the structures, from the proposals of the learned potential PET-MAD. RPBE, BEEF-vdW and r²SCAN+rVV10 are single points on those, with all lengths scaled to each one's own lattice. The face is an ideal one, in a small cell with no other defect, and energies are electronic unless they say otherwise. The slab is Ti48N48, 10.6 Å thick with its lowest 32 atoms held, in a cell of 0.72 nm² by 24.1 Å. Its k-mesh is 3×3 for structures and 4×4 shifted for energies, which are extrapolated from a Gaussian smearing of 0.2 eV, and have a dipole correction. The slab's runs have no spin, and each state was tested for a magnet from one start in rev-vdW-DF2. Against rev-vdW-DF2's, lengths are +1.1% in RPBE, +0.6% in BEEF-vdW, +0.0% in r²SCAN+rVV10. A depth is measured from the surface that a ball of radius 4 Å traces as it rolls over the film's nuclei. An atom is on the face where that is negative, shallow down to 2.15 Å, and deep from there to 4.3 Å.", "search": "PET-MAD relaxed 48 starts of the atom, on the face and under it, and found 12 minima that leave the other atoms on their sites. DFT relaxed the lowest few of each zone. A zone's state is the lowest that ended there. Any structure in which whole planes of the film had slid was set aside, even if lower, since these values are for the unfaulted film. PET-MAD then tried 62 bands between near minima, and 48 pushes of the atom. A top is the highest saddle that DFT converged on the lowest route that was found between two states, and was followed down on both sides. A route may begin at any site on the face whose depth is less than −0.8 Å, since moves along the face are taken to be easier. A lower state or route may exist, and a hop this near the face needn't have the bulk's barrier. Last, as a test, each buried state with a film atom over 0.6 Å off its clean site was shaken at random, by about 0.08 Å an atom, and relaxed again. One such shake can miss an unstable state.", "known_errors": ["Our check against measurements, mostly quoted ones, had only lone atoms in pure metals, with no halogen and only two on a lattice site. It added the interstitials' zero-point energies. For the deepest H's energy against the enthalpy of solution in the bulk, in 14 cases (H), rev-vdW-DF2 was off by a mean 0.11 eV (24% of their mean size), and by 21% in the changes between them, which met our mark. The first figure is 42% in RPBE, 52% in BEEF-vdW and 23% in r²SCAN+rVV10. For the face's state against the deepest, beside the enthalpy of segregation, in 15 cases (C, S, Si and H), rev-vdW-DF2 was off by a mean 0.29 eV (23% of their mean size), and by 56% in the changes between them, which missed our mark. The first figure is 25% in RPBE, 25% in BEEF-vdW and 30% in r²SCAN+rVV10. Those on a lattice site were off by 0.70 eV (50%) and 0.75 eV (79%), against measurements that we had marked beforehand as weak.", "For the barriers against measured ones, most of which are of diffusion in the bulk and were set beside the inner hop's, in 15 cases (C, H, N and O), rev-vdW-DF2 was off by a mean 0.24 eV (18% of their mean size), and by 34% in the changes between them, which missed our mark. The first figure is 17% in RPBE, 19% in BEEF-vdW and 19% in r²SCAN+rVV10.", "In random samples, the differences between a case's states and tops moved by a mean 0.01 eV (1% of their mean size) and at most 0.10 eV, in 174 cases, with two more k-points each way in rev-vdW-DF2. Lone atoms' formation energies then moved by a mean 0.01 eV (1% of their mean size) and at most 0.14 eV, in 171 cases. The Bader charges' grid wasn't tested.", "Our DFT code, a second code with its own datasets, differed on the energies between states and tops by a mean 0.02 eV (1% of their mean size) and at most 0.14 eV, in 122 cases, and in r²SCAN+rVV10 by a mean 0.02 eV (1% of their mean size) and at most 0.15 eV, in 122 cases. It didn't repeat the formation energies.", "On lattice sites, a larger slab moved those differences in rev-vdW-DF2 by a mean 0.11 eV (13% of their mean size) and at most 0.53 eV, in 18 cases, and the formation energies by a mean 0.09 eV (5% of their mean size) and at most 0.59 eV, in 20 cases.", "Between the atoms, a larger slab moved those differences in rev-vdW-DF2 by a mean 0.08 eV (4% of their mean size) and at most 0.37 eV, in 9 cases, and the formation energies by a mean 0.05 eV (4% of their mean size) and at most 0.20 eV, in 9 cases.", "With three times the starts, on the same potential, 1 of 119 states and 1 of 15 tops were new or over 0.05 eV lower."], "states": {"on the face": {"formation_energy_eV": {"from": "BH3 less 3/2 H2, in the gas", "rev-vdW-DF2": 0.64, "RPBE": 0.94, "BEEF-vdW": 0.86, "r²SCAN+rVV10": 0.69, "range": "0.30 eV, 38% of their mean size", "signs": "agree"}, "in_rev-vdW-DF2": {"depth_Å": -1.37, "height_over_the_clean_face's_outermost_atoms_Å": 1.26, "nearest_neighbours_Å": {"N": [1.37]}, "bader_charge_e": 0.49, "largest_move_of_a_film_atom_Å": 0.11, "strain_energy_of_the_film_without_its_guests_on_the_structures_mesh_eV": 0.36, "wavenumbers_cm-1": "200 204 959", "it_and_its_neighbours_Å": "B 0.00 0.00 1.26; N 0.00 0.00 -0.10"}}, "shallow": {"formation_energy_eV": {"from": "BH3 less 3/2 H2, in the gas", "rev-vdW-DF2": 2.77, "RPBE": 3.02, "BEEF-vdW": 2.88, "r²SCAN+rVV10": 3.23, "range": "0.46 eV, 15% of their mean size", "signs": "agree"}, "energy_over_that_on_the_face_eV": {"rev-vdW-DF2": 2.13, "RPBE": 2.08, "BEEF-vdW": 2.02, "r²SCAN+rVV10": 2.54, "range": "0.52 eV, 24% of their mean size", "signs": "agree"}, "in_rev-vdW-DF2": {"depth_Å": 0.65, "height_over_the_clean_face's_outermost_atoms_Å": -0.69, "nearest_neighbours_Å": {"N": [1.53, 1.55, 1.55], "Ti": [2.05, 2.33, 2.33, 2.36]}, "bader_charge_e": 1.62, "largest_move_of_a_film_atom_Å": 1.19, "strain_energy_of_the_film_without_its_guests_on_the_structures_mesh_eV": 4.63, "wavenumbers_cm-1": "635 712 807", "it_and_its_neighbours_Å": "B 0.00 0.00 -0.69; N -0.48 -0.48 -2.07; N 1.32 -0.53 -0.07; N -0.53 1.31 -0.07; Ti -0.94 -0.94 0.86; Ti 1.64 -0.54 -2.25; Ti -0.55 1.64 -2.25; Ti 1.63 1.64 -0.20"}}, "deep": {"formation_energy_eV": {"from": "BH3 less 3/2 H2, in the gas", "rev-vdW-DF2": 4.04, "RPBE": 4.13, "BEEF-vdW": 4.1, "r²SCAN+rVV10": 4.58, "range": "0.54 eV, 13% of their mean size", "signs": "agree"}, "energy_over_that_on_the_face_eV": {"rev-vdW-DF2": 3.4, "RPBE": 3.19, "BEEF-vdW": 3.24, "r²SCAN+rVV10": 3.89, "range": "0.70 eV, 20% of their mean size", "signs": "agree"}, "in_rev-vdW-DF2": {"depth_Å": 3.22, "height_over_the_clean_face's_outermost_atoms_Å": -3.42, "nearest_neighbours_Å": {"N": [1.52, 1.52, 1.53], "Ti": [1.96, 2.18, 2.19, 2.19]}, "bader_charge_e": 1.57, "largest_move_of_a_film_atom_Å": 0.49, "strain_energy_of_the_film_without_its_guests_on_the_structures_mesh_eV": 3.5, "wavenumbers_cm-1": "763 787 810", "it_and_its_neighbours_Å": "B 0.00 0.00 -3.42; N -1.08 0.75 -4.18; N 0.75 -1.08 -4.18; N 0.72 0.72 -2.28; Ti 1.13 1.13 -4.56; Ti -1.43 -1.43 -4.22; Ti -1.44 0.81 -1.98; Ti 0.81 -1.45 -1.99"}}}, "barriers": {"rates": "By transition-state theory for one atom, at kT/h over the highest in free energy of the top and the two states, with no tunnelling or count of equivalent paths. Only that atom vibrates, harmonically and as in rev-vdW-DF2, with modes under 50 cm⁻¹ raised to that. At a top it has the two modes across its own motion.", "°C": [200, 300, 400], "from the face to the shallow state": {"route": "PET-MAD's route has 2 saddles, of which DFT tried the highest 2. DFT tried the tops of 2 routes.", "inward": {"barrier_eV": {"rev-vdW-DF2": 2.64, "RPBE": 2.38, "BEEF-vdW": 2.42, "r²SCAN+rVV10": 2.89, "range": "0.51 eV, 20% of their mean size"}, "rev-vdW-DF2_zero_point_change_to_the_top_eV": 0.01, "rev-vdW-DF2_prefactor_at_300_°C_per_s": "2.4e+12", "log10_rate_constant_per_s": {"rev-vdW-DF2": [-15.8, -10.9, -7.4], "RPBE": [-13.0, -8.6, -5.5], "BEEF-vdW": [-13.4, -8.9, -5.8], "r²SCAN+rVV10": [-18.4, -13.1, -9.3], "range": [5.4, 4.5, 3.8]}}, "outward": {"barrier_eV": {"rev-vdW-DF2": 0.51, "RPBE": 0.3, "BEEF-vdW": 0.39, "r²SCAN+rVV10": 0.35, "range": "0.21 eV, 54% of their mean size"}, "rev-vdW-DF2_zero_point_change_to_the_top_eV": -0.04, "rev-vdW-DF2_prefactor_at_300_°C_per_s": "9.6e+12", "log10_rate_constant_per_s": {"rev-vdW-DF2": [7.9, 8.9, 9.5], "RPBE": [10.2, 10.7, 11.1], "BEEF-vdW": [9.2, 9.9, 10.4], "r²SCAN+rVV10": [9.7, 10.3, 10.7], "range": [2.3, 1.8, 1.6]}}, "top_in_rev-vdW-DF2": {"depth_Å": -0.77, "height_over_the_clean_face's_outermost_atoms_Å": 0.68, "nearest_neighbours_Å": {"N": [1.48, 1.48], "Ti": [2.08, 2.17]}, "bader_charge_e": 1.05, "largest_move_of_a_film_atom_Å": 1.23, "strain_energy_of_the_film_without_its_guests_on_the_structures_mesh_eV": 4.61, "wavenumbers_cm-1": "728 769", "it_and_its_neighbours_Å": "B 0.00 0.00 0.68; N -0.72 1.16 0.12; N 1.16 -0.72 0.12; Ti -1.47 -1.47 0.76; Ti 1.39 1.39 -0.23"}, "minima_on_its_two_sides_in_rev-vdW-DF2": {"outer": {"is": "on the face", "depth_Å": -1.09, "eV_against_the_top_on_the_structures_mesh": -1.77}, "inner": {"is": "with one of the film's atoms moved by over 1.5 Å", "depth_Å": -0.32, "eV_against_the_top_on_the_structures_mesh": -0.21}}}, "from the shallow state to the deep state": "Unknown, which doesn't show that it's high. The search hadn't ended after 53 DFT calculations."}, "doubts": ["Some of these results are doubtful; see the notes after them."], "notes_on_the_results": {"doubts": ["The top before the shallow state is 0.03 eV lower with spin in rev-vdW-DF2, with a moment of 0.8 μB. Every method's energy includes that gain, and the structure wasn't relaxed with it."]}, "run_times": ["rev-vdW-DF2 single points on a crystal at several volumes in VASP (2 atoms): 486 s on 16 vCPUs (AMD EPYC).", "RPBE single points on a crystal at several volumes in VASP (2 atoms): 38 s on 16 vCPUs (AMD EPYC).", "BEEF-vdW single points on a crystal at several volumes in VASP (2 atoms): 399 s on 16 vCPUs (AMD EPYC).", "r²SCAN+rVV10 single points on a crystal at several volumes in VASP (2 atoms): 128 s on 16 vCPUs (AMD EPYC).", "a search with the learned potential PET-MAD, 5 runs (96 to 97 atoms): 3 to 4,933 s each on 16 vCPUs (AMD EPYC, Intel Xeon).", "rev-vdW-DF2 relaxation of a slab in VASP, with the learned potential PET-MAD choosing the steps, 13 runs (96 to 97 atoms): 1,356 to 5,126 s each on 16 vCPUs (AMD EPYC, Intel Xeon).", "rev-vdW-DF2 single point on a slab in VASP, with Bader's charges by critic2, 5 runs (96 to 97 atoms): 1,265 to 1,780 s each on 16 vCPUs (AMD EPYC, Intel Xeon).", "RPBE, BEEF-vdW and r²SCAN+rVV10 single points on a slab in VASP, 5 runs (96 to 97 atoms): 5,603 to 9,750 s each on 16 vCPUs (AMD EPYC).", "rev-vdW-DF2 test for spin in VASP (96 atoms): 16,120 s on 16 vCPUs (AMD EPYC).", "rev-vdW-DF2 test for spin, force constants of a guest, and single point without it in VASP, 4 runs (97 atoms): 6,165 to 31,866 s each on 16 vCPUs (AMD EPYC, Intel Xeon).", "rev-vdW-DF2 search for a saddle in VASP, with the learned potential PET-MAD choosing the steps, 8 runs (97 atoms): 3,744 to 13,650 s each on 16 vCPUs (AMD EPYC, Intel Xeon).", "rev-vdW-DF2 relaxations from a saddle's two sides in VASP, with the learned potential PET-MAD choosing the steps, 3 runs (97 atoms): 6,991 to 16,357 s each on 16 vCPUs (AMD EPYC).", "rev-vdW-DF2 band between two minima in VASP, with the learned potential PET-MAD choosing the steps (97 atoms): 29,332 s on 32 vCPUs (AMD EPYC).", "rev-vdW-DF2 relaxation of a molecule, and its single points in four functionals, in VASP, 2 runs (2 to 4 atoms): 132 to 462 s each on 16 vCPUs (AMD EPYC)."]}